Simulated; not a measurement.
{"formula": "Na3RhH6", "space_group": "Pnma", "property": "Seebeck coefficient against doping and temperature", "of": {"carriers": "holes"}, "method": {"name": "Boltzmann equation at a constant relaxation time, on HSE06's bands with spin–orbit coupling, as our own script fitted them to its levels and r²SCAN's", "program": "The DFT code and BoltzTraP2 26.3.1", "known_error": "In our only tests with gaps over 1 eV in r²SCAN, on three oxides and TiCoSb, whose gaps reach 2.2 eV, it fell short of all 14 measured coefficients, typically by a third."}, "notes": ["BoltzTraP2 interpolated the bands from 189 k-points that symmetry leaves distinct, and misses further points near the edges by about 1 meV.", "Each mass is that of one parabolic band with as many holes and the same conductivity or Seebeck coefficient.", "The values without an axis are for grains of all orientations side by side.", "While one sign of carrier conducts, the coefficient depends on how the relaxation time changes with energy, and not on its length. The second set of values has scattering in proportion to the density of states, which in doped crystals missed measurements by more, nearly always falling short, and sometimes had the wrong sign.", "The highest power factor is sought among the dopings of 10¹⁷ to 10²¹ per cm³ that give the coefficient the carriers' own sign, and leave the Fermi level within 0.5 eV of the gap.", "Doping only moves the Fermi level in the static crystal's bands, which is crude at 10²¹ per cm³. Phonon drag and polarons are left out, and whether the crystal can be so doped or so heated isn't calculated.", "The remaining notes are on the crystal's structure and ground state.", "The gap in r²SCAN is typically 20 to 30% too narrow, by our tests."], "values": {"net_doping_per_cm3": [1e+18, 1e+19, 1e+20, 1e+21], "seebeck_coefficient_microvolt_per_K": {"300 K": [610, 412, 219, 61], "600 K": [710, 512, 316, 132], "900 K": [776, 578, 380, 189]}, "seebeck_coefficient_with_scattering_by_density_of_states_microvolt_per_K": {"300 K": [561, 363, 168, -7], "600 K": [655, 457, 259, 67], "900 K": [721, 523, 325, 129]}, "seebeck_coefficient_by_axis_microvolt_per_K": {"a": {"300 K": [610, 412, 216, 41], "600 K": [699, 501, 304, 117], "900 K": [766, 568, 370, 178]}, "b": {"300 K": [609, 411, 218, 62], "600 K": [709, 511, 314, 130], "900 K": [774, 576, 378, 186]}, "c": {"300 K": [630, 433, 242, 90], "600 K": [745, 547, 351, 170], "900 K": [814, 616, 418, 228]}}, "conductivity_over_relaxation_time_1e18_per_ohm_m_s": {"300 K": [0.014, 0.14, 1.4, 8.0], "600 K": [0.0065, 0.065, 0.62, 4.4], "900 K": [0.0032, 0.032, 0.31, 2.6]}, "conductivity_over_relaxation_time_by_axis_1e18_per_ohm_m_s": {"a": {"300 K": [0.0078, 0.077, 0.74, 4.0], "600 K": [0.0033, 0.033, 0.32, 2.2], "900 K": [0.0016, 0.016, 0.15, 1.2]}, "b": {"300 K": [0.033, 0.32, 3.1, 18], "600 K": [0.015, 0.15, 1.4, 10], "900 K": [0.0071, 0.071, 0.69, 5.7]}, "c": {"300 K": [0.0028, 0.028, 0.27, 2.1], "600 K": [0.0016, 0.016, 0.15, 1.2], "900 K": [0.00092, 0.0092, 0.09, 0.8]}}, "fermi_level_below_the_valence_band_top_eV": {"300 K": [-0.13, -0.07, 0.0, 0.09], "600 K": [-0.33, -0.21, -0.09, 0.04], "900 K": [-0.58, -0.4, -0.22, -0.03]}, "conductivity_mass_in_electron_masses": {"300 K": [2.0, 2.0, 2.1, 3.5], "600 K": [4.3, 4.3, 4.5, 6.3], "900 K": [8.8, 8.8, 9.0, 11]}, "seebeck_mass_in_electron_masses": {"300 K": [2.5, 2.5, 2.4, 2.1], "600 K": [2.7, 2.7, 2.7, 2.6], "900 K": [3.0, 3.0, 3.0, 2.9]}, "highest_power_factor_over_relaxation_time_1e10_W_per_m_K2_s": {"300 K": 7.0, "600 K": 9.0, "900 K": 9.2}, "doping_at_that_power_factor_per_cm3": {"300 K": 2e+20, "600 K": 5e+20, "900 K": 9e+20}, "seebeck_coefficient_at_that_power_factor_microvolt_per_K": {"300 K": 171, "600 K": 190, "900 K": 195}, "gap_of_these_bands_eV": 4.31}, "structure": {"cell": {"a": 9.262, "b": 5.199, "c": 9.531}, "sites": [["Na", "4c", 0.0448, 0.25, 0.1272], ["Na", "4c", 0.2183, 0.25, 0.7505], ["Na", "4c", 0.397, 0.25, 0.0326], ["Rh", "4c", 0.2215, 0.25, 0.3996], ["H", "4c", 0.1263, 0.25, 0.545], ["H", "4c", 0.3118, 0.25, 0.25], ["H", "8d", 0.1093, 0.0308, 0.3372], ["H", "8d", 0.1694, 0.5225, 0.9635]], "relaxed_in": "r²SCAN", "starting_structure": "a calculated one from the Materials Project"}, "ground_state": {"method": "r²SCAN", "program": "dft", "energy_above_hull_meV_per_atom": 0, "magnetic_order": "none"}, "notes_on_the_results": {"notes": ["The bands are r²SCAN's, corrected by a fit to HSE06's own levels at 48 k-points. Near the edges the fit misses a point that is left out of it by about 13 meV, on average.", "The bands have a gap of 4.31 eV, against a gap of 3.37 eV in r²SCAN with spin–orbit coupling.", "Within 0.3 eV of their top, the valence bands have maxima at Γ (one valley), at the zone-boundary point k = (0, 0, 0.5) (one valley, 0.04 eV lower), at the zone-boundary point k = (0.5, 0, 0) (one valley, 0.09 eV lower), at a point near k = (0.17, 0, 0) (2 valleys, 0.15 eV lower) and further off at other points. Here k is in the reciprocal axes of the conventional cell. Near the valence band's top the fit misses one of HSE06's own levels by 33 meV, so a valley there may be only the fit's, and the holes' masses and coefficients may be well off. Valleys with a barrier of under 15 meV between them count as one."]}, "run_times": {"this_property": ["r²SCAN+SOC single point with band energies, 8 runs (40 atoms, 24 k-points): from 29 s (bands at 41 k-points) to 91 s (bands at 24 k-points) on 16 vCPUs (Intel Xeon), summing to 7.2 min.", "Gaussian-process model of a hybrid's correction to the bands, 4 runs: 1 to 3 s each on 4 vCPUs, summing to 8 s.", "HSE06+SOC single point with band energies, 4 runs (40 atoms, 8 k-points, light settings): from 3.6 min to 4.1 min (both of those: bands at 9 k-points) on 32 vCPUs (Intel Xeon), summing to 16 min.", "BoltzTraP2, band interpolation and Boltzmann transport (40 atoms, 24 bands, 189 irreducible k-points): 11 s on 4 vCPUs (Intel Xeon).", "BoltzTraP2, band interpolation and search for valleys (40 atoms, 24 bands, 189 irreducible k-points): 6 s on 4 vCPUs (Intel Xeon).", "Together these used 10 vCPU-hours."]}}